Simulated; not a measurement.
{"formula": "RbBe2(BO3)F2", "space_group": "R-3c", "property": "Bader charges", "method": {"name": "r²SCAN, with Bader's analysis of the density", "program": "our DFT code", "known_error": "In our tests on over 100 crystals, our DFT code's and VASP's mean charges of an element differed by 0.01 e in the median, and by about 0.3 e at most, in perchlorates, where our DFT code's match a calculation with all the electrons."}, "notes": ["A Bader charge is not an oxidation state: in a salt it's usually smaller, and in an alloy it also counts how the atoms share the space.", "Our own script averages the atoms' charges, and gives any maximum of the density on a bond between two like atoms of a non-metal or metalloid to those atoms.", "The remaining notes are on the crystal's structure and ground state.", "The gap in r²SCAN is typically 20 to 30% too narrow, by our tests."], "structure": {"cell": {"a": 4.442, "c": 39.535}, "sites": [["Rb", "6b", 0, 0, 0], ["Be", "12c", 0, 0, 0.0976], ["B", "6a", 0, 0, 0.25], ["O", "18e", 0.3087, 0, 0.25], ["F", "12c", 0, 0, 0.1362]], "relaxed_in": "r²SCAN", "starting_structure": "a calculated one from the Open Quantum Materials Database"}, "values": {"mean_charges_e": {"Rb": 0.92, "Be": 1.77, "B": 2.42, "O": -1.69, "F": -0.9}, "mean_basin_volumes_Å3": {"Rb": 26.3, "Be": 1.3, "B": 1.7, "O": 15.3, "F": 17.1}}, "ground_state": {"method": "r²SCAN", "program": "our DFT code", "energy_above_hull_meV_per_atom": 0, "magnetic_order": "none"}, "run_times": {"this_property": ["Our DFT code, r²SCAN single point with Bader charges (18 atoms, 196 k-points): 18 s on 4 vCPUs (AMD EPYC)."]}}